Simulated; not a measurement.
{"formula": "Ca6SbO8", "space_group": "Fm-3m", "property": "relaxed structure and formation energy", "method": {"name": "r²SCAN", "program": "dft", "known_error": "On oxides and halides in our tests, it missed measured formation enthalpies by 0.07 eV per atom and volumes by 1% on average. Its competing phases and elements may have used any of our builds. Put on one zero, their energies agreed within 0.13 meV per atom in nine of ten, but about one magnetic run in fifty ended in another state."}, "notes": ["A learned potential took the relaxation's first steps, and DFT finished it. No distortion of lower symmetry was looked for, except any that an order of spins or orbitals brings, so the crystal may be unstable against one.", "The values with spin–orbit coupling rest on a further run, with no atom moved. All the others leave it out.", "The hull is built from a list of measured and predicted phases of these elements, in the same method. Most of those were relaxed by a learned potential and then loosely by DFT, which in a few left the potential's cell as it was.", "The states at the Fermi level are averaged over about 0.1 eV.", "A label such as O1 counts that element's sites, in the structure's order.", "The formation energy is relative to fcc Ca, rhombohedral Sb and O₂ molecules.", "Our list of phases has no other structure of this formula, so none was compared."], "caution": "Some of these results are doubtful; see the notes after them.", "values": {"formation_energy_eV_per_atom": -2.843, "energy_above_hull_meV_per_atom": 83, "cohesive_energy_eV_per_atom": 5.36, "band_gap_eV": 0.0, "states_at_fermi_level_per_eV_per_atom": 0.16, "unenhanced_sommerfeld_coefficient_mJ_per_K2_per_mol_of_atoms": 0.39, "density_g_per_cm3": 3.71, "volume_Å3_per_atom": 14.63, "magnetic_order": "none", "formation_energy_with_spin_orbit_eV_per_atom": -2.841, "band_gap_with_spin_orbit_eV": 0.0, "states_at_fermi_level_with_spin_orbit_per_eV_per_atom": 0.16, "dimensions_of_bonding": 3, "is_polar": false, "nearest_neighbours_Å": {"Sb–O": 2.14, "Ca–O": 2.39}, "neighbours": {"Ca": "6 O (2 at 2.39 and 4 at 2.41 Å) [CaO₆ octahedron, angles 78 to 102°]", "Sb": "6 O at 2.14 Å [SbO₆ octahedron]", "O1": "6 Ca at 2.39 Å", "O2": "1 Sb at 2.14 Å and 4 Ca at 2.41 Å"}, "shortest_distances_of_other_pairs_Å": {"Ca–Ca": 3.39, "Ca–Sb": 3.39}, "lowest_mixture_of_other_formulas": [{"formula": "CaO", "space_group": "Fm-3m", "share_of_atoms": 0.667, "formation_energy_eV_per_atom": -3.219, "structure_is_from": "the Materials Project"}, {"formula": "Ca2Sb2O7", "space_group": "Imma", "share_of_atoms": 0.183, "formation_energy_eV_per_atom": -2.36, "structure_is_from": "the Materials Project"}, {"formula": "Ca2Sb2O5", "space_group": "Pnma", "share_of_atoms": 0.15, "formation_energy_eV_per_atom": -2.322, "structure_is_by_analogy": true}], "energy_above_that_mixture_meV_per_atom": 83}, "structure": {"cell": {"a": 9.575}, "sites": [["Ca", "24d", 0, 0.25, 0.25], ["Sb", "4a", 0, 0, 0], ["O", "8c", 0.25, 0.25, 0.25], ["O", "24e", 0.223, 0, 0]], "relaxed_in": "r²SCAN", "before_relaxation": {"source": "a calculated one from the Alexandria database", "space_group": "Fm-3m", "cell": {"a": 9.66}, "sites": [["Ca", "24d", 0, 0.25, 0.25], ["Sb", "4a", 0, 0, 0], ["O", "8c", 0.25, 0.25, 0.25], ["O", "24e", 0.2242, 0, 0]]}}, "notes_on_the_results": {"notes": ["Through its 6 O, Ca shares edges with 8 Ca and 2 Sb, and corners with 6 Ca (Ca–O–Ca 168 to 180°). Through its 6 O, Sb shares edges with 12 Ca.", "The relaxed crystal is itself among the listed phases, one from Alexandria.", "No moments survive from a start with parallel spins.", "Its Fermi level lies about 1.2 eV above a gap of about 2.7 eV, with 1 electron between them for every 15 atoms, and about 0.3 eV below a gap of about 0.9 eV, with 1 hole between them for every 15 atoms.", "By the formula's charges, its Sb has a partly filled s shell, so in the real crystal those ions may split into two valences and open a gap. In our tests BaBiO₃, SrBiO₃ and BiO₂ were metals with one Bi site, but had gaps in lower forms with two."]}, "run_times": {"relaxation_and_ground_state": ["The learned potential PET-MAD, first guess at the structure, which DFT may not use (15 atoms): 12 s on 4 vCPUs (AMD EPYC).", "r²SCAN single point, 4 runs (15 atoms): from 8 s (5×5×5 k-mesh, light settings) to 13 s (432 k-points) on 4 vCPUs (AMD EPYC), summing to 43 s.", "r²SCAN relaxation (15 atoms, 6×6×6 k-mesh, 4 steps): 8 s on 16 vCPUs (AMD EPYC).", "r²SCAN single point with band energies (15 atoms, 6×6×6 k-mesh, bands at 45 k-points): 21 s on 4 vCPUs (AMD EPYC).", "r²SCAN single point with density of states (15 atoms, 5×5×5 k-mesh, 10×10×10 k-mesh for the density of states): 18 s on 4 vCPUs (AMD EPYC).", "r²SCAN+SOC single point with density of states (15 atoms, 5×5×5 k-mesh, 10×10×10 k-mesh for the density of states): 22 s on 16 vCPUs (AMD EPYC).", "Together these used 14 vCPU-minutes."]}}